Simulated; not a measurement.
{"formula": "Ca2RhSi3", "space_group": "Fmmm", "property": "orbital make-up of the electronic states", "method": {"name": "r²SCAN, with Löwdin's projections of the states", "program": "our DFT code", "known_error": "In our tests on 61 crystals, our DFT code and VASP agreed within 0.05 eV on a centre and 1 point on a share nine times in ten, but another choice of orbitals often changes a share by 10 to 60% of itself, and typically moves a centre by 0.1 eV, or by 0.3 for an early metal's d and 0.7 for a metal's p."}, "notes": ["Our DFT code projects the states on free atoms' orbitals, made orthogonal by Löwdin's method, and our own script averages over energy, so counts and shares are approximate.", "A shell's centre is the mean energy of the middle 80% of its filled states, over all its element's atoms, and its marks are the means around their 10% and 90% points. Its count includes its share of the bonds, so a formally empty shell has one too.", "Energies are from the Fermi level, and states are counted down to −12 eV, or −17 for Si 3p. A shell may have gaps between its marks, so its centre is a mean and needn't be a level. Weight in a distant band can pull a mark far out, and the centre too.", "Densities of states are of both spins, and are converged to about 5%, except beside narrow peaks and in dips. Those at the Fermi level are averaged over about 0.1 eV, so beside a steep edge they take in its tail.", "The rest of the states lies in shells that aren't named, such as most elements' outer s, or in no orbital, as between the atoms. Most metals' empty p shells aren't projected on, so their neighbours' counts and shares take in part of that weight.", "The empty d shell of Ca is projected on for the shares, and not for the counts.", "The d shell of Ca is wide enough to take in part of the neighbours' states, so its weight at the Fermi level can be too high."], "values": {"filled_shells": {"Rh 4d": {"electrons_per_atom": 8.7, "centre_eV": -2.3, "lower_mark_eV": -4.1, "upper_mark_eV": -0.8}, "Si 3p": {"electrons_per_atom": 3.2, "centre_eV": -2.89, "lower_mark_eV": -6.6, "upper_mark_eV": -0.5}}, "states_at_the_fermi_level_per_eV_per_atom": 0.52, "mean_states_per_eV_per_atom_in_ranges_from_the_fermi_level": {"−1.5 to 0 eV": 0.66, "−0.3 to 0 eV": 0.55, "0 to 0.3 eV": 0.45, "0 to 1.5 eV": 0.3}, "shares_at_the_fermi_level_percent": {"Si 3p": 47, "Rh 4d": 21, "Ca 3d": 20, "the rest": 11}, "states_at_the_fermi_level_per_eV_per_atom_of_its_element": {"Ca 3d": 0.32, "Rh 4d": 0.66, "Si 3p": 0.5}}, "structure": {"cell": {"a": 8.121, "b": 8.704, "c": 14.066}, "sites": [["Ca", "8f", 0.25, 0.25, 0.25], ["Ca", "8h", 0, 0.2446, 0], ["Rh", "8i", 0, 0, 0.1666], ["Si", "8i", 0, 0, 0.3308], ["Si", "16n", 0.2469, 0, 0.0845]], "relaxed_in": "r²SCAN", "starting_structure": "a calculated one from the Alexandria database"}, "ground_state": {"method": "r²SCAN", "program": "our DFT code", "energy_above_hull_meV_per_atom": 77, "magnetic_order": "none"}, "notes_on_the_results": {"notes": ["Within 1.5 eV of the Fermi level the density of states, per eV and atom and averaged over about 0.1 eV, is highest (0.92) at the lower end of that range. Within 1.5 eV of the Fermi level it is lowest (0.13) at +1.05 eV."]}, "run_times": {"this_property": ["Our DFT code, r²SCAN single point with density of states, 2 runs (12 atoms, 7×7×7 k-mesh, 12×12×12 k-mesh for the density of states): 25 to 28 s each on 16 vCPUs (AMD EPYC).", "Of these, the runs added for the analysis of the shells (methods run: r²SCAN) used 6.7 vCPU-minutes.", "Of these, the runs added for the analysis of the Fermi level (methods run: r²SCAN) used 7.5 vCPU-minutes.", "A calculation may also rest on runs that weren't added for it."]}}